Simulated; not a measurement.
{"formula": "Ca2ZnP2", "space_group": "P6_3/mmc", "property": "band gap", "method": {"name": "HSE06, without phonons or spin–orbit coupling, but for the values that name the coupling", "program": "dft", "known_error": "In our tests on 150 semiconductors to which it gave 1 to 4 eV, HSE06 missed the measured gap by 0.3 eV on average, and was up to about 1 eV too narrow in ionic ones."}, "values": {"band_gap_eV": 1.18, "gap_type": "indirect", "valence_top_at": "Γ", "conduction_bottom_at": "K", "least_direct_gap_eV": 1.27, "least_direct_gap_at": "Γ", "band_gap_with_spin_orbit_eV": 1.17}, "structure": {"cell": {"a": 4.125, "c": 15.051}, "sites": [["Ca", "4f", "1/3", "2/3", 0.5966], ["Zn", "2b", 0, 0, 0.25], ["P", "2a", 0, 0, 0], ["P", "2c", "1/3", "2/3", 0.25]], "relaxed_in": "r²SCAN", "starting_structure": "a calculated one from the Open Quantum Materials Database"}, "ground_state": {"method": "r²SCAN", "program": "dft", "energy_above_hull_meV_per_atom": 70, "band_gap_eV": 0.82, "magnetic_order": "none"}, "notes_on_the_results": {"notes": ["The gap with spin–orbit coupling is HSE06's, less the 0.01 eV that the coupling takes from the gap in r²SCAN on this structure.", "The remaining notes are on the crystal's structure and ground state.", "The crystal lies 70 meV per atom above another structure of this formula, one built by analogy with a form of Ca₂CdP₂, in space group Cmc2_1."]}, "run_times": {"this_property": ["HSE06 single point with band energies (10 atoms, 98 k-points, bands at 4 k-points): 23 s on 16 vCPUs (AMD EPYC).", "r²SCAN+SOC single point with band energies (10 atoms, 98 k-points, with a search for the band edges over many further k-points): 6 s on 16 vCPUs (AMD EPYC).", "Together these used 7.7 vCPU-minutes.", "Of these, the runs added for a study of the band edges with spin–orbit coupling (methods run: r²SCAN+SOC) used 96 vCPU-seconds.", "A calculation may also rest on runs that weren't added for it."]}}